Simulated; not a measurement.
{"formula": "Mn2Co3IrAl2", "space_group": "P-4m2", "property": "relaxed structure and formation energy", "method": {"name": "r²SCAN", "program": "dft", "known_error": "On magnetic metals in our tests, it missed measured formation enthalpies by 0.08 eV per atom and volumes by 2% on average. Its competing phases and elements may have used any of our builds. Put on one zero, their energies agreed within 0.13 meV per atom in nine of ten, but about one magnetic run in fifty ended in another state."}, "notes": ["A learned potential took the relaxation's first steps, and DFT finished it. No distortion of lower symmetry was looked for, except any that an order of spins or orbitals brings, so the crystal may be unstable against one.", "The values with spin–orbit coupling rest on a further run, with no atom moved and the spins started along c. All the others leave it out.", "The hull is built from a list of measured and predicted phases of these elements, in the same method. Most of those were relaxed by a learned potential and then loosely by DFT, which in a few left the potential's cell as it was.", "In our tests the cohesive energies of 22 transition metals missed by 0.4 eV per atom on average, and a compound carries its elements' errors in proportion.", "The states at the Fermi level are averaged over about 0.1 eV.", "A label such as Co1 counts that element's sites, in the structure's order.", "Our list of phases has no other structure of this formula, so none was compared.", "r²SCAN puts the magnetic metals Cr, Fe and Co too low in energy beside many of their compounds, so one that has been made can seem unstable, most of all where that element is among its competing phases. In our tests, the formation energies of CoSb, Co₂P, Zr₂Co, HfCo₂, FeGe, FeSi and Cr₃Si lay about 0.1 to 0.2 eV per atom above measured ones, but those of Pt's alloys with Cr or Fe (CrPt₃, FePt, FePt₃ and Fe₃Pt) lay about as far below.", "r²SCAN can give a metal moments that are too large, or that the real one lacks, and can choose the wrong order."], "structure": {"cell": {"a": 4.081, "c": 5.773}, "sites": [["Mn", "2g", 0, 0.5, 0.238], ["Co", "1a", 0, 0, 0], ["Co", "1b", 0.5, 0.5, 0], ["Co", "1c", 0.5, 0.5, 0.5], ["Ir", "1d", 0, 0, 0.5], ["Al", "2g", 0, 0.5, 0.7585]], "relaxed_in": "r²SCAN", "before_relaxation": {"source": "a calculated one from the Open Quantum Materials Database", "space_group": "P-4m2", "cell": {"a": 4.092, "c": 5.781}, "sites": [["Mn", "2g", 0, 0.5, 0.2382], ["Co", "1a", 0, 0, 0], ["Co", "1b", 0.5, 0.5, 0], ["Co", "1c", 0.5, 0.5, 0.5], ["Ir", "1d", 0, 0, 0.5], ["Al", "2g", 0, 0.5, 0.7593]]}}, "values": {"formation_energy_eV_per_atom": -0.466, "energy_above_hull_meV_per_atom": 37, "cohesive_energy_eV_per_atom": 4.83, "band_gap_eV": 0.0, "states_at_fermi_level_per_eV_per_atom": 0.4, "unenhanced_sommerfeld_coefficient_mJ_per_K2_per_mol_of_atoms": 0.95, "density_g_per_cm3": 9.2, "volume_Å3_per_atom": 12.02, "magnetic_order": "ferromagnetic", "kind_of_order_is_decided_in_this_method": true, "net_moment_μB_per_formula_unit": 8.3, "formation_energy_with_spin_orbit_eV_per_atom": -0.464, "band_gap_with_spin_orbit_eV": 0.0, "states_at_fermi_level_with_spin_orbit_per_eV_per_atom": 0.42, "dimensions_of_bonding": 3, "is_polar": false, "nearest_neighbours_Å": {"Mn–Co": 2.46, "Co–Al": 2.47, "Ir–Al": 2.53}, "neighbours": {"Mn": "6 Co (4 at 2.46 and 2 at 2.54 Å), 2 Ir at 2.54 Å and 5 Al (1 at 2.77 and 4 at 2.89 Å)", "Co1": "4 Mn at 2.46 Å, 4 Al at 2.47 Å, 4 Co at 2.89 Å and 2 Ir at 2.89 Å", "Co2": "4 Mn at 2.46 Å, 4 Al at 2.47 Å and 6 Co at 2.89 Å", "Co3": "4 Al at 2.53 Å, 4 Mn at 2.54 Å, 4 Ir at 2.89 Å and 2 Co at 2.89 Å", "Ir": "4 Al at 2.53 Å, 4 Mn at 2.54 Å and 6 Co at 2.89 Å", "Al": "6 Co (4 at 2.47 and 2 at 2.53 Å), 2 Ir at 2.53 Å and 5 Mn (1 at 2.77 and 4 at 2.89 Å)"}, "shortest_distances_of_other_pairs_Å": {"Mn–Mn": 3.99}, "lowest_mixture_of_other_formulas": [{"formula": "CoIrAl2", "space_group": "Fm-3m", "share_of_atoms": 0.5, "formation_energy_eV_per_atom": -0.816, "structure_is_from": "the Materials Project"}, {"formula": "MnCo2", "space_group": "Cmmm", "share_of_atoms": 0.25, "formation_energy_eV_per_atom": -0.151, "structure_is_from": "our own calculations"}, {"formula": "Mn2Co", "space_group": "I4/mmm", "share_of_atoms": 0.25, "formation_energy_eV_per_atom": -0.227, "structure_is_from": "our own calculations"}], "energy_above_that_mixture_meV_per_atom": 37}, "notes_on_the_results": {"notes": ["The formation energy is relative to antiferromagnetic δ-Mn (lower in r²SCAN than its usual form), ferromagnetic fcc Co (lower in r²SCAN than its usual form), fcc Ir and fcc Al.", "The relaxed crystal is itself among the listed phases, one from OQMD."]}, "run_times": {"relaxation_and_ground_state": ["The learned potential PET-OMat, first guess at the structure, which DFT may not use (8 atoms): 8 s on 4 vCPUs (AMD EPYC).", "r²SCAN single point, 12 runs (8 atoms): from 8 s (360 k-points, light settings) to 28 s (864 k-points, spin-polarised) on 4 vCPUs (AMD EPYC), summing to 3.2 min.", "r²SCAN single point, 5 runs (16 atoms, spin-polarised): from 19 s (180 k-points, light settings) to 57 s (567 k-points) on 16 vCPUs (AMD EPYC), summing to 3.1 min.", "r²SCAN relaxation, 3 runs (spin-polarised): from 9 s (8 atoms, 392 k-points, 5 steps) to 79 s (16 atoms, 200 k-points, 6 steps) on 16 vCPUs, summing to 2.0 min.", "r²SCAN single point (8 atoms, 360 k-points, spin-polarised, light settings): 3.0 min on 4 vCPUs (AMD EPYC).", "r²SCAN single point with band energies (8 atoms, 864 k-points, bands at 205 k-points, spin-polarised): 20 s on 16 vCPUs (AMD EPYC).", "r²SCAN single point with density of states (8 atoms, 245 k-points, 1,960-point k-mesh for the density of states, spin-polarised): 16 s on 16 vCPUs (AMD EPYC).", "r²SCAN+SOC single point with density of states (8 atoms, 245 k-points, 1,960-point k-mesh for the density of states): 33 s on 16 vCPUs (Intel Xeon).", "Together these used 2.1 vCPU-hours."]}}